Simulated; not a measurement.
{"series": "1.69 guests per nm² at the asymmetric 22° boundary (10 -9 -1 7)/(5 -11 6 7) of Ru (hcp)", "what_changes": "the guest", "about": "These values are gathered from the members' own records, and the series may have further members that aren't given here. A pair of members is compared in the methods that have both. The methods disagree on it if two put it in opposite orders, each by more than any stated margin, and it's otherwise too close to tell if one is within that margin. Signs are counted likewise. A percentage is null where the mean size is within the margin. Agreement between methods doesn't show that they're right.", "quantities": [{"quantity": "the added specific resistance at 300 K, in fΩ m²", "methods_and_checks": ["Plane-wave DFT, of one flat boundary in a small repeat, which r²SCAN relaxed from learned potentials' proposals. Clean, it has about 0.66 fΩ m² in r²SCAN. A resistance is from the Landauer transmission, and leaves out the perfect crystals' ballistic one. We found no usable measurement of what a known amount of an impurity adds to a boundary's resistance. On elemental metals' clean boundaries this method missed its lab check, as in earlier studies, since real polycrystals resisted up to several times as much. These energies haven't been compared with measurements."], "members": [{"member": "C", "note": "The host has changed its form, which the added resistance includes. With the guests taken out again, r²SCAN relaxes it to 0.03 eV a repeat above the clean form, where it has 0.641 fΩ m² against the clean form's 0.662.", "r²SCAN": -0.019, "PBEsol": -0.021, "LAK": -0.019}, {"member": "O", "note": "The host has changed its form, which the added resistance includes. With the guests taken out again, r²SCAN relaxes it to 0.04 eV a repeat above the clean form, where it has 0.642 fΩ m² against the clean form's 0.662.", "r²SCAN": 0.061, "PBEsol": 0.057, "LAK": 0.066}], "agreement": {"margin": 0.01, "all methods": {"on_each_member's_sign": {"agree": 2, "disagree": 0}, "on_each_pair's_order": {"agree": 1, "disagree": 0}}, "PBEsol against r²SCAN": {"on_each_member's_sign": {"agree": 2, "disagree": 0}, "on_each_pair's_order": {"agree": 1, "disagree": 0}, "mean_difference": -0.003, "mean_absolute_difference_as_percent_of_the_mean_size": 7.5, "mean_absolute_difference_in_changes_between_members_as_percent_of_their_mean_size": 2.5}, "LAK against r²SCAN": {"on_each_member's_sign": {"agree": 2, "disagree": 0}, "on_each_pair's_order": {"agree": 1, "disagree": 0}, "mean_difference": 0.0025, "mean_absolute_difference_as_percent_of_the_mean_size": 6.3, "mean_absolute_difference_in_changes_between_members_as_percent_of_their_mean_size": 6.3}}}, {"quantity": "the segregation energy from the bulk, in eV for each guest, which favours the boundary if negative", "methods_and_checks": ["Plane-wave DFT, of one flat boundary in a small repeat, which r²SCAN relaxed from learned potentials' proposals. Clean, it has about 0.66 fΩ m² in r²SCAN. A resistance is from the Landauer transmission, and leaves out the perfect crystals' ballistic one. We found no usable measurement of what a known amount of an impurity adds to a boundary's resistance. On elemental metals' clean boundaries this method missed its lab check, as in earlier studies, since real polycrystals resisted up to several times as much. These energies haven't been compared with measurements."], "members": [{"member": "C", "note": "The host has changed its form, which the added resistance includes. With the guests taken out again, r²SCAN relaxes it to 0.03 eV a repeat above the clean form, where it has 0.641 fΩ m² against the clean form's 0.662.", "r²SCAN": -1.7, "PBEsol": -1.78, "RPBE": -1.49}, {"member": "O", "note": "The host has changed its form, which the added resistance includes. With the guests taken out again, r²SCAN relaxes it to 0.04 eV a repeat above the clean form, where it has 0.642 fΩ m² against the clean form's 0.662.", "r²SCAN": -2.54, "PBEsol": -2.59, "RPBE": -2.41}], "agreement": {"margin": 0.1, "all methods": {"on_each_member's_sign": {"agree": 2, "disagree": 0}, "on_each_pair's_order": {"agree": 1, "disagree": 0}}, "PBEsol against r²SCAN": {"on_each_member's_sign": {"agree": 2, "disagree": 0}, "on_each_pair's_order": {"agree": 1, "disagree": 0}, "mean_difference": -0.065, "mean_absolute_difference_as_percent_of_the_mean_size": 3.1, "mean_absolute_difference_in_changes_between_members_as_percent_of_their_mean_size": 3.6}, "RPBE against r²SCAN": {"on_each_member's_sign": {"agree": 2, "disagree": 0}, "on_each_pair's_order": {"agree": 1, "disagree": 0}, "mean_difference": 0.17, "mean_absolute_difference_as_percent_of_the_mean_size": 8.0, "mean_absolute_difference_in_changes_between_members_as_percent_of_their_mean_size": 9.5}}}]}